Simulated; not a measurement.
{"formula": "Ca5PuTe6", "space_group": "C2/m", "property": "plasma frequency and Fermi velocity", "method": {"name": "r²SCAN+rVV10", "program": "The DFT code and BoltzTraP2 26.3.1", "known_error": "In our tests on 28 metals, its plasma frequencies missed the measured ones by 13% in the median and were mostly too high, most of all in the magnets Fe and FeSn, at 1.7 and 2.6 times the measured."}, "notes": ["BoltzTraP2 interpolated the bands from 3681 irreducible k-points. The sums over the Fermi surface are at 300 K, without spin–orbit coupling. The plasma frequency is Drude's, unscreened. All electrons are taken to have one mean free path λ, which isn't calculated. Correlations that make electrons heavier are left out.", "In reality an actinide's 5f bands are much changed by spin–orbit coupling and by correlation, which are left out, so these figures are only a rough guide wherever those bands reach the Fermi level.", "These are the figures of the magnetic order that is given, and can change much with that order.", "The remaining notes are on the crystal's structure and ground state.", "A partly filled 5f shell has several states in r²SCAN, and a calculation can end in one that is up to 0.1 eV per atom above the lowest, with another gap and another ranking of the magnetic orders. In our tests, r²SCAN's volumes for metals with moments on plutonium ran from 6% too small to 10% too large.", "The ground state's moments on plutonium are the spins alone, without the orbital moments that spin–orbit coupling brings. The real moments on plutonium, and their order, may be quite different, and in many such metals they vanish.", "DFT can miss strong correlation in the 5f bands of plutonium, so the real states at the Fermi level may be quite different.", "r²SCAN+rVV10 can give a metal moments that are too large, or that the real one lacks, and can choose the wrong order."], "values": {"plasma_frequency_eV": 1.1, "rms_fermi_velocity_1e5_m_per_s": 1.81, "resistivity_times_mean_free_path_1e-16_ohm_m2": 105, "lowest_plasma_frequency_eV": 1.04, "highest_plasma_frequency_eV": 1.16, "resistivity_times_mean_free_path_along_best_axis_1e-16_ohm_m2": 86.9, "resistivity_times_mean_free_path_along_worst_axis_1e-16_ohm_m2": 117, "spin_polarisation_of_current_percent": 27}, "structure": {"cell": {"a": 7.79, "b": 13.488, "c": 7.775, "beta": 109.55}, "sites": [["Ca", "2a", 0, 0, 0], ["Ca", "4g", 0, 0.334, 0], ["Ca", "4h", 0, 0.1668, 0.5], ["Pu", "2d", 0, 0.5, 0.5], ["Te", "4i", 0.2478, 0, 0.7513], ["Te", "8j", 0.2484, 0.1678, 0.2483]], "relaxed_in": "r²SCAN+rVV10", "starting_structure": "a calculated one from the Alexandria database"}, "ground_state": {"method": "r²SCAN+rVV10", "program": "dft", "energy_above_hull_meV_per_atom": 24, "magnetic_order": "ferromagnetic"}, "notes_on_the_results": {"notes": ["The plasma frequency is 1.16 eV at 12° from [10−1], 1.10 at 12° from [101] and 1.04 along b, with a root mean square of 1.10.", "The resistivity times λ is 86.9 × 10⁻¹⁶ Ω m² at 15° from [101], 116 along b and 117 at 15° from [10−1], with a harmonic mean of 105.", "The mean plasma frequency is 0.88 eV for the majority spin and 0.67 eV for the minority spin, which add in squares. In these sums the two spins have 0.42 and 0.04 states per eV and atom, with root-mean-square velocities of 1.51 and 3.68 × 10⁵ m/s. With one relaxation time, the current's spin polarisation is 27%, in favour of the majority spin."]}, "run_times": {"this_property": ["r²SCAN+rVV10 single point with band energies, 14 runs (12 atoms, 288 k-points, spin-polarised): from 13 min (bands at 320 k-points) to 33 min (bands at 621 k-points) on 16 vCPUs (Intel Xeon), summing to 4.2 h.", "BoltzTraP2, band interpolation and Boltzmann transport, 4 runs (12 atoms, 9 bands): from 4 s (165 irreducible k-points) to 8 s (1,241 irreducible k-points) on 4 vCPUs (AMD EPYC), summing to 24 s.", "BoltzTraP2, band interpolation and Boltzmann transport (12 atoms, 9 bands, 3,681 irreducible k-points): 32 s on 32 vCPUs (AMD EPYC).", "Together these used 67 vCPU-hours."]}}